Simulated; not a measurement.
{"formula": "LiMgPO4", "space_group": "Pnma", "property": "Seebeck coefficient against doping and temperature", "of": {"carriers": "holes"}, "method": {"name": "Boltzmann equation at a constant relaxation time, on r²SCAN's bands with spin–orbit coupling", "program": "The DFT code and BoltzTraP2 26.3.1", "known_error": "In our only tests with gaps over 1 eV in r²SCAN, on three oxides and TiCoSb, whose gaps reach 2.2 eV, it fell short of all 14 measured coefficients, typically by a third. Our checks add no k-points between the lines that a note describes, so a value can occasionally be off by several times what they show, above all where many bands cross near an edge, as in a supercell."}, "notes": ["Each mass is that of one parabolic band with as many holes and the same conductivity or Seebeck coefficient.", "The values without an axis are for grains of all orientations side by side.", "While one sign of carrier conducts, the coefficient depends on how the relaxation time changes with energy, and not on its length. The second set of values has scattering in proportion to the density of states, which in doped crystals missed measurements by more, nearly always falling short, and sometimes had the wrong sign.", "Doping only moves the Fermi level in the static crystal's bands, which is crude at 10²¹ per cm³. Phonon drag and polarons are left out, and whether the crystal can be so doped or so heated isn't calculated.", "The remaining notes are on the crystal's structure and ground state.", "The gap in r²SCAN is typically 20 to 30% too narrow, by our tests."], "caution": "Some of these results are doubtful; see the notes after them.", "structure": {"cell": {"a": 10.118, "b": 5.891, "c": 4.679}, "sites": [["Li", "4a", 0, 0, 0], ["Mg", "4c", 0.2226, 0.25, 0.4821], ["P", "4c", 0.4057, 0.25, 0.9165], ["O", "4c", 0.0478, 0.25, 0.7012], ["O", "4c", 0.3996, 0.25, 0.242], ["O", "8d", 0.1658, 0.5432, 0.2791]], "relaxed_in": "r²SCAN", "starting_structure": "a measured one from the Crystallography Open Database"}, "values": {"net_doping_per_cm3": [1e+18, 1e+19, 1e+20, 1e+21], "seebeck_coefficient_microvolt_per_K": {"300 K": [649, 452, 260, 109], "600 K": [760, 562, 366, 184], "900 K": [814, 616, 418, 226]}, "seebeck_coefficient_with_scattering_by_density_of_states_microvolt_per_K": {"300 K": [584, 386, 194, 37], "600 K": [684, 486, 290, 115], "900 K": [749, 551, 354, 168]}, "seebeck_coefficient_by_axis_microvolt_per_K": {"a": {"300 K": [637, 439, 246, 87], "600 K": [732, 534, 338, 154], "900 K": [787, 589, 392, 201]}, "b": {"300 K": [660, 463, 271, 126], "600 K": [776, 578, 382, 198], "900 K": [819, 621, 423, 228]}, "c": {"300 K": [630, 432, 238, 69], "600 K": [724, 526, 330, 151], "900 K": [829, 631, 435, 260]}}, "conductivity_over_relaxation_time_1e18_per_ohm_m_s": {"300 K": [0.0086, 0.086, 0.84, 6.9], "600 K": [0.0064, 0.064, 0.63, 5.6], "900 K": [0.005, 0.05, 0.5, 4.6]}, "conductivity_over_relaxation_time_by_axis_1e18_per_ohm_m_s": {"a": {"300 K": [0.0071, 0.07, 0.68, 5.0], "600 K": [0.0044, 0.044, 0.43, 3.5], "900 K": [0.0031, 0.031, 0.3, 2.7]}, "b": {"300 K": [0.015, 0.15, 1.5, 13], "600 K": [0.012, 0.12, 1.2, 12], "900 K": [0.01, 0.1, 1.0, 9.8]}, "c": {"300 K": [0.0039, 0.039, 0.37, 2.5], "600 K": [0.0022, 0.022, 0.22, 1.7], "900 K": [0.0016, 0.016, 0.16, 1.4]}}, "fermi_level_below_the_valence_band_top_eV": {"300 K": [-0.13, -0.07, -0.01, 0.09], "600 K": [-0.33, -0.21, -0.09, 0.05], "900 K": [-0.56, -0.38, -0.2, -0.01]}, "conductivity_mass_in_electron_masses": {"300 K": [3.3, 3.3, 3.4, 4.1], "600 K": [4.4, 4.4, 4.5, 5.1], "900 K": [5.6, 5.6, 5.6, 6.1]}, "seebeck_mass_in_electron_masses": {"300 K": [3.3, 3.4, 3.4, 4.0], "600 K": [3.9, 3.9, 4.0, 4.2], "900 K": [4.0, 4.0, 4.0, 4.0]}, "highest_power_factor_over_relaxation_time_1e10_W_per_m_K2_s": {"300 K": 8.2, "600 K": 19, "900 K": 24}, "doping_at_that_power_factor_per_cm3": {"300 K": 1e+21, "600 K": 1e+21, "900 K": 1e+21}, "seebeck_coefficient_at_that_power_factor_microvolt_per_K": {"300 K": 111, "600 K": 184, "900 K": 226}, "gap_of_these_bands_eV": 6.48}, "ground_state": {"method": "r²SCAN", "program": "dft", "energy_above_hull_meV_per_atom": 0, "magnetic_order": "none"}, "notes_on_the_results": {"notes": ["The bands have a gap of 6.48 eV, against a gap of 6.48 eV without spin–orbit coupling.", "Within 0.3 eV of their top, the valence bands have maxima at Γ (one valley) and at the zone-boundary point k = (0, 0.5, 0.5) (one valley, 0.28 eV lower). Here k is in the reciprocal axes of the conventional cell. Valleys with a barrier of under 15 meV between them count as one. Where two bands cross, the interpolation can make the crossing look like a valley.", "The sums count the calculated bands' states within 1.2 eV of the band edges, with BoltzTraP2's limit on the Fermi function's argument (fd._FD_XMAX) set to 60. For the second set, our script finds the mean squared velocity at each energy in bins of 0.005 meV, on up to eight randomly shifted k-meshes.", "BoltzTraP2 interpolated the bands from 261 k-points that symmetry leaves distinct, and misses further points near the edges by about 1 meV. The crystal's lattice planes lie up to 10.1 Å apart, so each k-point near a band edge was put on a line of 12 across the zone, at right angles to those planes. As a check, the sums were repeated with lines of half as many, and with a Fourier series that is smoother from one line to the next, each time with other random shifts. That changes the given tables of Seebeck coefficients and conductivities by 4% or less, with a coefficient's size taken as at least 86 μV/K and at most 500.", "The highest power factor is sought among the dopings of 10¹⁷ to 10²¹ per cm³ that give the coefficient the carriers' own sign, and leave the Fermi level within 0.5 eV of the gap. At 600 and 900 K it is still rising at one of those limits."]}, "run_times": {"this_property": ["r²SCAN+SOC single point with band energies, 3 runs (28 atoms, 36 k-points): from 19 s (bands at 25 k-points) to 35 s (bands at 61 k-points) on 16 vCPUs (AMD EPYC), summing to 75 s.", "r²SCAN+SOC single point with band energies (28 atoms, 36 k-points, bands at 169 k-points): 3.1 min on 16 vCPUs (Intel Xeon).", "BoltzTraP2, band interpolation and Boltzmann transport, 3 runs (28 atoms, 14 bands): from 27 s to 34 s (both of those: 261 irreducible k-points) on 4 vCPUs (AMD EPYC), summing to 92 s.", "BoltzTraP2, band interpolation and search for valleys (28 atoms, 14 bands, 98 irreducible k-points): 2 s on 4 vCPUs (AMD EPYC).", "Together these used 76 vCPU-minutes."]}}